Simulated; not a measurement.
{"formula": "La2RuIn3", "space_group": "P6_3/mmc", "property": "electric field gradients and quadrupole couplings", "method": {"name": "r²SCAN", "program": "dft", "known_error": "In our tests on 74 crystals, 83 quadrupole couplings of various elements lay typically 10% from the measured ones, and within 25% four times in five, though small ones can be far off."}, "notes": ["The gradients are for atoms at rest. Vzz is the tensor's principal value of largest size. A coupling is the size of eQVzz/h, for the isotope's tabulated quadrupole moment Q (Stone, IAEA, INDC(NDS)-0833, 2021).", "Spin–orbit coupling is left out, which can move the gradients at and beside In. In our tests it moved some heavy elements' by next to nothing, and Bi's in Bi₂Se₃ by over half."], "caution": "Some of these results are doubtful; see the notes after them.", "values": {"sites": {"La": {"Vzz_1e21_V_per_m2": 8.63, "asymmetry": 0.0, "isotope": "139La", "quadrupole_coupling_size_MHz": 43.0, "highest_NQR_line_MHz": 9.21}, "Ru": {"Vzz_1e21_V_per_m2": 4.28, "asymmetry": 0.0, "isotope": "101Ru", "quadrupole_coupling_size_MHz": 47.6, "highest_NQR_line_MHz": 14.3}, "In": {"Vzz_1e21_V_per_m2": -12.8, "asymmetry": 0.28, "Vzz_axis": "along c", "isotope": "115In", "quadrupole_coupling_size_MHz": 240, "highest_NQR_line_MHz": 39.7}}}, "structure": {"cell": {"a": 5.996, "c": 9.415}, "sites": [["La", "4f", "1/3", "2/3", 0.0504], ["Ru", "2a", 0, 0, 0], ["In", "6h", 0.8376, 0.6752, 0.25]], "relaxed_in": "r²SCAN", "starting_structure": "a calculated one from the Alexandria database"}, "ground_state": {"method": "r²SCAN", "program": "dft", "energy_above_hull_meV_per_atom": 66, "magnetic_order": "none"}, "notes_on_the_results": {"notes": ["By Löwdin's projections, In's p orbital along the axis of Vzz holds 0.86 electrons, and the two across it 0.70 each on average. These counts move charge from anions to cations, so they compare only between sites with like neighbours, and to about 0.03 electron. In our tests an imbalance of under 0.2 electron followed the gradient poorly.", "At La and Ru, a coarser mesh of k-points may change the gradient by up to a quarter, or by 0.04 × 10²¹ V/m² where it is small."]}, "run_times": {"this_property": ["r²SCAN single point with electric field gradients (12 atoms, 847 k-points): 11 s on 16 vCPUs (Intel Xeon).", "r²SCAN single point with electric field gradients (12 atoms, 486 k-points): 34 s on 4 vCPUs (Intel Xeon).", "r²SCAN single point (12 atoms, 486 k-points): 49 s on 4 vCPUs (Intel Xeon).", "Together these used 8.5 vCPU-minutes."]}}